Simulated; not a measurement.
{"formula": "La2MoO5", "space_group": "I4/m", "property": "electric field gradients and quadrupole couplings", "method": {"name": "r²SCAN+U (U = 2.7 eV on Mo)", "program": "dft", "known_error": "In our tests on 74 crystals, none a known magnet or with a U, 83 quadrupole couplings lay typically 10% from the measured ones, but small ones can be far off, and in four salts with nearly degenerate d orbitals Fe's Mössbauer splittings were mostly 1.6 to 3 times too large."}, "notes": ["The gradients are for atoms at rest. Vzz is the tensor's principal value of largest size. A coupling is the size of eQVzz/h, for the isotope's tabulated quadrupole moment Q (Stone, IAEA, INDC(NDS)-0833, 2021). A site's number counts its element's sites in the structure's order.", "The gradients are those of the magnetic state, whose order, uneven filling of the orbitals or slight distortion can give a site a gradient or an asymmetry that the structure's symmetry forbids. Where it makes a site's atoms differ, the largest is given. An NQR line leaves out the hyperfine field of that order, which would split it.", "The remaining notes are on the crystal's structure and ground state.", "The gap in r²SCAN+U may be too narrow, but a U on Mo or W can also open a gap in a crystal that is really a metal.", "r²SCAN+U can choose the wrong magnetic order, or give one to a crystal that really has none.", "A U can give moments to a compound with one d electron that really has none, as it does the metal SrVO₃, and VO₂, whose ions really pair."], "caution": "The crystal's structure or ground state is in some doubt; see the notes after the results.", "values": {"sites": {"La": {"Vzz_1e21_V_per_m2": 7.64, "asymmetry": 0.21, "Vzz_axis": "at right angles to c", "isotope": "139La", "quadrupole_coupling_size_MHz": 38.1, "highest_NQR_line_MHz": 8.12}, "Mo": {"Vzz_1e21_V_per_m2": 21.9, "asymmetry": 0.0, "isotope": "95Mo", "quadrupole_coupling_size_MHz": 11.7, "highest_NQR_line_MHz": 3.5}, "O1": {"Vzz_1e21_V_per_m2": 0.47, "asymmetry": 0.0, "isotope": "17O", "quadrupole_coupling_size_MHz": 0.289, "highest_NQR_line_MHz": 0.087}, "O2": {"Vzz_1e21_V_per_m2": 2.51, "asymmetry": 0.49, "isotope": "17O", "quadrupole_coupling_size_MHz": 1.55, "highest_NQR_line_MHz": 0.446}}}, "structure": {"cell": {"a": 8.944, "c": 6.094}, "sites": [["La", "8h", 0.109, 0.321, 0], ["Mo", "4e", 0, 0, 0.2985], ["O", "4d", 0, 0.5, 0.25], ["O", "16i", 0.0936, 0.8122, 0.2342]], "relaxed_in": "r²SCAN+U (U = 2.7 eV on Mo)", "starting_structure": "a calculated one from the Open Quantum Materials Database"}, "ground_state": {"method": "r²SCAN+U", "program": "dft", "energy_above_hull_meV_per_atom": 97, "magnetic_order": "antiferromagnetic"}, "notes_on_the_results": {"notes": ["The remaining notes are on the crystal's structure and ground state.", "A U works against bonds between atoms of Mo or W, and favours moments in their place: in our tests with r²SCAN, it removed the pairs of MoO₂'s measured structure, and took the real La₂Mo₂O₇ from 9 to 67 meV per atom above the hull. This crystal has such bonds, so its energy above the hull is probably too high. Here such atoms have moments and lie near enough to bond, so those moments, the structure and any gap may be false."]}, "run_times": {"this_property": ["r²SCAN+U single point with electric field gradients (32 atoms, 108 k-points, spin-polarised): 60 s on 16 vCPUs (AMD EPYC)."]}}